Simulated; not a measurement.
{"formula": "ScCoGa", "space_group": "P-62m", "property": "magnetic moments under pressure", "method": {"name": "r²SCAN, from cells of slightly less and more volume with the shape and atoms relaxed, at 0 K", "program": "dft", "known_error": "In our tests of r²SCAN on three strongly magnetic metals, the net moment's fall with pressure was within 12% of the measured one in two of them, but three times too small in YFe₂, and in 29 crystals whose d ln m/d ln V was 1 or more, another meta-GGA found no magnetic order in half, and typically differed by a factor of two in the rest."}, "notes": ["The remaining notes are on the crystal's structure and ground state.", "r²SCAN puts the magnetic metals Cr, Fe and Co too low in energy beside many of their compounds, so one that has been made can seem unstable, most of all where that element is among its competing phases.", "r²SCAN can give a metal moments that are too large, or that the real one lacks, and can choose the wrong order."], "caution": "The crystal's structure or ground state is in some doubt; see the notes after the results.", "structure": {"cell": {"a": 6.93, "c": 3.336}, "sites": [["Sc", "3f", 0.4001, 0, 0], ["Co", "1a", 0, 0, 0], ["Co", "2d", "1/3", "2/3", 0.5], ["Ga", "3g", 0.7355, 0, 0.5]], "relaxed_in": "r²SCAN", "starting_structure": "a calculated one from the Alexandria database"}, "values": {"log_moment_slope_with_log_volume": 2.44, "hydrostatic_bulk_modulus_GPa": 107}, "ground_state": {"method": "r²SCAN", "program": "dft", "energy_above_hull_meV_per_atom": 77, "magnetic_order": "antiferromagnetic"}, "notes_on_the_results": {"notes": ["With 2% less and more volume (steps of 0.02 in ln V), and the shape and atoms relaxed, in the same magnetic order, the pressure changes by +2.23 and −2.05 GPa, which is a bulk modulus of 107 GPa. Each 1% of volume changes a by 0.29% and c by 0.43%.", "The integral of the spin density's size, which is 0.52 μB per atom, changes by −4.98% when squeezed and by +4.80% when stretched, so d ln m/d ln V is 2.44.", "The remaining notes are on the crystal's structure and ground state.", "Another structure of this formula, one built by analogy with a form of YCoGa, in space group Pnma, lies 41 meV per atom below the crystal.", "In its magnetic order, a distortion strains the crystal by up to 1.1% and shifts atoms by up to 0.08 Å, which is averaged out in the structure that is given."]}, "run_times": {"this_property": ["r²SCAN relaxation in a fixed cell, 8 runs (18 atoms, 300 k-points, spin-polarised): from 48 s (1 step) to 3.7 min (4 steps) on 16 vCPUs (Intel Xeon), summing to 15 min."]}}